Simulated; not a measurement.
{"formula": "Ba2InGaO5", "space_group": "Imma", "property": "infrared spectrum", "method": {"name": "r²SCAN, from the harmonic vibrations at Γ and the Born charges", "program": "dft", "known_error": "In our tests of r²SCAN on 200 measured infrared and Raman lines of 41 crystals, half of the frequencies were within 1.6% and nine in ten within 7%, soft ones worst, but no intensity was compared with a measurement."}, "notes": ["By symmetry, the optical modes are 6Ag + 4B1g + 4B2g + 7B3g, seen in Raman spectra alone; 10B1u + 8B2u + 7B3u, seen in infrared spectra alone; and 5Au, seen in neither.", "The lines are at their harmonic, transverse frequencies. Stability away from Γ wasn't calculated. Intensities are areas, averaged over directions and for a mole of the formula as it's written. A relative one has the largest as 100, and is null where symmetry forbids the line. Brackets give the direction of the field that is absorbed. Only the main shares of the kinetic energy are given. A line with no motion named may still stretch bonds.", "The remaining notes are on the crystal's structure and ground state.", "The gap of an oxide of Zn, Cd, In or tetravalent Sn in r²SCAN is often half the real one."], "values": {"infrared_active_lines": 25, "strongest_line_cm-1": 238, "its_intensity_km_per_mol": 963, "total_intensity_km_per_mol": 5981, "highest_polar_longitudinal_frequency_cm-1": 796, "lines": [{"frequency_cm-1": 54, "symmetry": "B3u (∥ a)", "relative_intensity": 0, "raman_active": false, "kinetic_energy": "O 96%"}, {"frequency_cm-1": 72, "symmetry": "B1g", "relative_intensity": null, "raman_active": true, "kinetic_energy": "Ba 92%"}, {"frequency_cm-1": 87, "symmetry": "Au", "relative_intensity": null, "raman_active": false, "kinetic_energy": "Ba 89%"}, {"frequency_cm-1": 89, "symmetry": "B3g", "relative_intensity": null, "raman_active": true, "kinetic_energy": "Ba 96%"}, {"frequency_cm-1": 91, "symmetry": "B1u (∥ c)", "relative_intensity": 2, "raman_active": false, "kinetic_energy": "Ba 89%"}, {"frequency_cm-1": 96, "symmetry": "B2g", "relative_intensity": null, "raman_active": true, "kinetic_energy": "Ba 96%"}, {"frequency_cm-1": 103, "symmetry": "B3u (∥ a)", "relative_intensity": 25, "raman_active": false, "kinetic_energy": "Ga 37%, O 34%, Ba 29%"}, {"frequency_cm-1": 105, "symmetry": "B2u (∥ b)", "relative_intensity": 3, "raman_active": false, "kinetic_energy": "Ba 80%, In 15%"}, {"frequency_cm-1": 111, "symmetry": "Ag", "relative_intensity": null, "raman_active": true, "kinetic_energy": "Ba 94%"}, {"frequency_cm-1": 115, "symmetry": "B3g", "relative_intensity": null, "raman_active": true, "kinetic_energy": "Ba 100%"}, {"frequency_cm-1": 122, "symmetry": "B2u (∥ b)", "relative_intensity": 4, "raman_active": false, "kinetic_energy": "Ba 46%, In 42%"}, {"frequency_cm-1": 129, "symmetry": "Au", "relative_intensity": null, "raman_active": false, "kinetic_energy": "O 95%"}, {"frequency_cm-1": 131, "symmetry": "B1u (∥ c)", "relative_intensity": 0, "raman_active": false, "kinetic_energy": "In 56%, Ga 28%"}, {"frequency_cm-1": 136, "symmetry": "B1u (∥ c)", "relative_intensity": 4, "raman_active": false, "kinetic_energy": "In 66%, Ba 25%"}, {"frequency_cm-1": 141, "symmetry": "Ag", "relative_intensity": null, "raman_active": true, "kinetic_energy": "Ba 96%"}, {"frequency_cm-1": 144, "symmetry": "B3u (∥ a)", "relative_intensity": 6, "raman_active": false, "kinetic_energy": "In 56%, Ba 18%, O 17%"}, {"frequency_cm-1": 150, "symmetry": "B1g", "relative_intensity": null, "raman_active": true, "kinetic_energy": "O 93%"}, {"frequency_cm-1": 151, "symmetry": "B2u (∥ b)", "relative_intensity": 34, "raman_active": false, "kinetic_energy": "O 40%, Ga 26%, In 25%"}, {"frequency_cm-1": 153, "symmetry": "B1u (∥ c)", "relative_intensity": 18, "raman_active": false, "kinetic_energy": "In 33%, Ba 24%, Ga 24%"}, {"frequency_cm-1": 172, "symmetry": "B3g", "relative_intensity": null, "raman_active": true, "kinetic_energy": "Ga 50%, O 47%"}, {"frequency_cm-1": 187, "symmetry": "B2g", "relative_intensity": null, "raman_active": true, "kinetic_energy": "O 86%"}, {"frequency_cm-1": 190, "symmetry": "B1g", "relative_intensity": null, "raman_active": true, "kinetic_energy": "O 99%"}, {"frequency_cm-1": 224, "symmetry": "B2u (∥ b)", "relative_intensity": 0, "raman_active": false, "kinetic_energy": "O 61%, In 24%"}, {"frequency_cm-1": 234, "symmetry": "Au", "relative_intensity": null, "raman_active": false, "kinetic_energy": "In 75%, O 21%"}, {"frequency_cm-1": 238, "symmetry": "B3u (∥ a)", "relative_intensity": 100, "raman_active": false, "kinetic_energy": "O 74%"}, {"frequency_cm-1": 241, "symmetry": "Ag", "relative_intensity": null, "raman_active": true, "kinetic_energy": "O 53%, Ga 39%"}, {"frequency_cm-1": 241, "symmetry": "B3u (∥ a)", "relative_intensity": 0, "raman_active": false, "kinetic_energy": "O 78%, Ga 20%"}, {"frequency_cm-1": 245, "symmetry": "Au", "relative_intensity": null, "raman_active": false, "kinetic_energy": "O 97%"}, {"frequency_cm-1": 245, "symmetry": "B2u (∥ b)", "relative_intensity": 2, "raman_active": false, "kinetic_energy": "In 65%, O 25%"}, {"frequency_cm-1": 257, "symmetry": "B1u (∥ c)", "relative_intensity": 60, "raman_active": false, "kinetic_energy": "O 87%"}, {"frequency_cm-1": 265, "symmetry": "Ag", "relative_intensity": null, "raman_active": true, "kinetic_energy": "O 65%, Ga 34%"}, {"frequency_cm-1": 268, "symmetry": "B2g", "relative_intensity": null, "raman_active": true, "kinetic_energy": "O 77%, Ga 23%"}, {"frequency_cm-1": 270, "symmetry": "B3g", "relative_intensity": null, "raman_active": true, "kinetic_energy": "O 68%, Ga 30%"}, {"frequency_cm-1": 275, "symmetry": "B2u (∥ b)", "relative_intensity": 79, "raman_active": false, "kinetic_energy": "O 75%, Ga 20%"}, {"frequency_cm-1": 280, "symmetry": "B1u (∥ c)", "relative_intensity": 28, "raman_active": false, "kinetic_energy": "O 81%, Ga 16%"}, {"frequency_cm-1": 282, "symmetry": "Au", "relative_intensity": null, "raman_active": false, "kinetic_energy": "O 84%"}, {"frequency_cm-1": 303, "symmetry": "B1u (∥ c)", "relative_intensity": 25, "raman_active": false, "kinetic_energy": "O 93%"}, {"frequency_cm-1": 323, "symmetry": "B2g", "relative_intensity": null, "raman_active": true, "kinetic_energy": "Ga 64%, O 34%"}, {"frequency_cm-1": 340, "symmetry": "Ag", "relative_intensity": null, "raman_active": true, "kinetic_energy": "O 82%, Ga 18%"}, {"frequency_cm-1": 370, "symmetry": "B1g", "relative_intensity": null, "raman_active": true, "kinetic_energy": "O 100%"}, {"frequency_cm-1": 374, "symmetry": "B2u (∥ b)", "relative_intensity": 5, "raman_active": false, "kinetic_energy": "O 92%"}, {"frequency_cm-1": 380, "symmetry": "B3g", "relative_intensity": null, "raman_active": true, "kinetic_energy": "O 100%"}, {"frequency_cm-1": 537, "symmetry": "B3u (∥ a)", "relative_intensity": 38, "raman_active": false, "kinetic_energy": "O 94%"}, {"frequency_cm-1": 554, "symmetry": "B1u (∥ c)", "relative_intensity": 48, "raman_active": false, "kinetic_energy": "O 94%"}, {"frequency_cm-1": 591, "symmetry": "B3g", "relative_intensity": null, "raman_active": true, "kinetic_energy": "O 91%"}, {"frequency_cm-1": 613, "symmetry": "B1u (∥ c)", "relative_intensity": 25, "raman_active": false, "kinetic_energy": "O 92%", "motion": "stretches Ga–O"}, {"frequency_cm-1": 658, "symmetry": "B2u (∥ b)", "relative_intensity": 70, "raman_active": false, "kinetic_energy": "O 81%, Ga 19%", "motion": "stretches Ga–O"}, {"frequency_cm-1": 678, "symmetry": "Ag", "relative_intensity": null, "raman_active": true, "kinetic_energy": "O 95%", "motion": "stretches Ga–O"}, {"frequency_cm-1": 680, "symmetry": "B3u (∥ a)", "relative_intensity": 39, "raman_active": false, "kinetic_energy": "O 93%", "motion": "stretches Ga–O"}, {"frequency_cm-1": 683, "symmetry": "B3g", "relative_intensity": null, "raman_active": true, "kinetic_energy": "O 90%", "motion": "stretches Ga–O"}, {"frequency_cm-1": 791, "symmetry": "B1u (∥ c)", "relative_intensity": 6, "raman_active": false, "kinetic_energy": "O 98%", "motion": "stretches Ga–O"}]}, "structure": {"cell": {"a": 5.939, "b": 15.535, "c": 6.136}, "sites": [["Ba", "8h", 0, 0.1191, 0.5057], ["In", "4a", 0, 0, 0], ["Ga", "4e", 0, 0.25, 0.0651], ["O", "4c", 0.25, 0.25, 0.25], ["O", "8g", 0.25, 0.0113, 0.25], ["O", "8h", 0, 0.1459, 0.9296]], "relaxed_in": "r²SCAN", "starting_structure": "a calculated one from the Materials Project"}, "ground_state": {"method": "r²SCAN", "program": "dft", "energy_above_hull_meV_per_atom": 0, "magnetic_order": "none"}, "notes_on_the_results": {"notes": ["The Born charges, as means over directions and each element's atoms, are 2.67 for Ba, 3.41 for In, 2.75 for Ga and −2.30 for O.", "The remaining notes are on the crystal's structure and ground state.", "The crystal's relaxation began in space group Ima2 with 18 atoms in the primitive cell, and ended within 0.03 Å of the higher symmetry of space group Imma."]}, "run_times": {"this_property": ["r²SCAN DFPT Γ-point phonons, permittivity and Born charges with their ground state (18 atoms, 64 k-points, 64-point k-mesh for the density and further k-points of its own for the field's response): 2.1 min on 16 vCPUs (Intel Xeon)."]}}